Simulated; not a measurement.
{"molecule": "Os(OH)2", "what": "The cross section and rate for the ionisation of dihydroxoosmium by electrons, with its polarisability, in the gas", "formula": "H2O2Os", "ligands": {"OH": "hydroxo"}, "about": "Each species is calculated as one molecule in vacuum, in its lowest form found. Molecules are chosen to fill series, and some have never been made.", "series": ["The ions of M(OH)2, in the gas", "The ions of OsX2, in the gas", "The ions of Os(OH)ₙ, in the gas"], "method": {"structure": "The lowest form found of the neutral, a triplet, from starts that the learned potential OrbMol-v2 proposed. It was relaxed in ωB97X-D3(BJ), in PySCF.", "cross_section": "The binary-encounter-Bethe (BEB) model of Kim and Rudd (Phys. Rev. A 50, 3954), a formula with no fitted constant, on the binding and kinetic energies of Hartree–Fock orbitals from PySCF 2.15.1. Those are in def2-TZVP. The level with the largest share (99%) of the orbital that ωB97X-D3(BJ)'s ion lacks is moved to ωB97M-V's vertical ionisation energy, as is any that lies above that, and the others keep Hartree–Fock's energies, which are often too deep. The rates depend strongly on those levels, so they're rougher than the peak. It's the total over all the ions that a collision gives, but leaves out excitation followed by autoionisation. Orbitals of like energies are listed together. Atoms beyond Ne have that basis uncontracted, and SBKJC core potentials, after Huo and Kim (Chem. Phys. Lett. 319, 576). Ionisation from those cores is left out.", "on_G₀W₀'s_levels": "The same sum, on ωB97X-D3(BJ)'s orbitals in that basis, with their binding energies from PySCF's G₀W₀ (density-fitted, by analytic continuation), and with no level moved. Each estimates a band of the photoelectron spectrum, without spin–orbit coupling, though beyond about 20 eV a real band often breaks up into satellites. Levels that DFT puts deeper than 40 eV only keep DFT's energies, and are marked so. A level's make-up is Löwdin's, in the free atoms' orbitals. Each spin has levels of its own, which only roughly stand for the ion's multiplets.", "dipole_and_polarisability": "ωB97M-V without its VV10 term, in PySCF, with all electrons in x2c-TZVPPall and diffuse functions. The polarisability is the electronic part alone, from the dipole in small static fields."}, "checks_against_measurements": ["On 1 measured peak cross section of a transition metal's compound, BEB on Hartree–Fock's levels is off by 0.30 Å² (2.0%), but that is too few to judge. BEB on G₀W₀'s levels is off by 9.7%.", "The rates, and the cross sections away from the peak, aren't checked.", "On 23 measured first photoelectron bands of transition metals' compounds (mostly closed shells), G₀W₀ is off by a mean of 0.25 eV (2.6%) and at most 0.7 eV, which passes the limit of 5% that was set beforehand. Their deeper levels aren't checked.", "On 16 measured polarisabilities (of hydrides, halides, three metallocenes and OsO4), ωB97M-V is off by a mean of 0.31 Å³ (3.6%), which passes the limit of 6% that was set beforehand, as do its trends. It had no case like this one, so this counts as unchecked."], "doubts": ["Some of these results are doubtful; see the notes after them."], "vertical_ionisation_energy_eV": {"ωB97M-V": 8.39, "PBE0-D3(BJ)": 8.19, "r²SCAN-D4": 8.17, "B2GP-PLYP-D3(BJ)": 8.28, "CCSD(T)": 8.31}, "Hartree–Fock_orbitals_[binding_eV,kinetic_eV,electrons]": [[8.7, 34.2, 1, "moved to the ionisation energy"], [9.9, 35.0, 1], [10.6, 56.5, 1], [11.4, 67.1, 1], [11.8, 57.0, 1], [12.6, 56.6, 1], [13.8, 58.4, 3], [14.3, 62.9, 1], [15.0, 54.3, 2], [15.3, 57.4, 1], [17.0, 55.6, 1], [18.1, 56.3, 2], [20.3, 51.6, 2], [35.5, 76.0, 2], [36.3, 72.9, 2], [60.3, 57.6, 1], [62.0, 56.6, 2], [64.8, 56.5, 2], [66.1, 55.9, 1], [107.1, 43.1, 1], [109.8, 42.5, 1], [559.7, 794.4, 4]], "BEB_cross_section_Å²": {"10 eV": 0.165, "12 eV": 0.566, "15 eV": 1.45, "20 eV": 3.25, "30 eV": 5.92, "50 eV": 8.17, "70 eV": 8.8, "100 eV": 8.8, "200 eV": 7.35, "500 eV": 4.52, "1000 eV": 2.8}, "its_peak": {"eV": 84, "Å²": 8.89}, "BEB_rate_coefficient_for_Maxwellian_electrons_m³_per_s": {"kT = 2 eV": {"value": 3e-16, "with_the_methods'_highest_and_lowest_ionisation_energies": [3e-16, 3.3e-16]}, "kT = 3 eV": {"value": 2.1e-15, "with_the_methods'_highest_and_lowest_ionisation_energies": [2.1e-15, 2.2e-15]}, "kT = 5 eV": {"value": 1.2e-14, "with_the_methods'_highest_and_lowest_ionisation_energies": [1.2e-14, 1.3e-14]}, "kT = 10 eV": {"value": 6.1e-14, "with_the_methods'_highest_and_lowest_ionisation_energies": [6.1e-14, 6.2e-14]}}, "on_G₀W₀'s_levels": {"G₀W₀_levels_[binding_eV,kinetic_eV,electrons,make-up]": [[8.2, 32.5, 1, "52% Os 6s, 44% Os 5d"], [8.6, 53.5, 1, "99% Os 5d"], [9.0, 40.7, 1, "42% Os 5d, 41% Os 6s"], [9.3, 58.7, 1, "68% Os 5d"], [9.5, 54.5, 1, "99% Os 5d"], [10.2, 55.0, 1, "95% Os 5d"], [12.5, 60.4, 3, "96% O 2p"], [12.8, 64.1, 1, "97% O 2p"], [13.6, 55.2, 2, "74% O 2p, 26% Os 5d"], [13.9, 58.1, 1, "78% O 2p"], [14.7, 56.7, 1, "64% O 2p, 31% Os 5d"], [16.9, 59.0, 2, "76% O 2p"], [18.8, 53.1, 2, "66% O 2p"], [31.0, 75.9, 3, "77% O 2s"], [31.5, 73.9, 1, "72% O 2s"], [55.5, 57.4, 2, "100% Os 5p", "DFT's"], [57.1, 56.8, 3, "99% Os 5p", "DFT's"], [58.2, 56.3, 1, "97% Os 5p", "DFT's"], [97.5, 43.6, 2, "99% Os 5s", "DFT's"], [523.8, 793.9, 4, "100% O 1s", "DFT's"]], "BEB_cross_section_Å²": {"10 eV": 0.423, "12 eV": 1.21, "15 eV": 2.6, "20 eV": 4.86, "30 eV": 7.83, "50 eV": 10.2, "70 eV": 10.8, "100 eV": 10.6, "200 eV": 8.7, "500 eV": 5.27, "1000 eV": 3.24}, "its_peak": {"eV": 77, "Å²": 10.8}, "BEB_rate_coefficient_for_Maxwellian_electrons_m³_per_s": {"kT = 2 eV": 5.9e-16, "kT = 3 eV": 3.7e-15, "kT = 5 eV": 1.9e-14, "kT = 10 eV": 8.5e-14}, "agreement": "Its first level, at 8.20 eV, is 4% below ωB97M-V's vertical ionisation energy without its spin–orbit shift. Its peak is 22% above that on Hartree–Fock's levels, and its rate at kT = 3 eV is 76% above theirs."}, "in_ωB97M-V": {"dipole_moment_D": 0.73, "mean_polarisability_Å³": 7.79}, "atoms_in_ωB97X-D3(BJ)_Å": "Os 0.000 0.000 0.000; O 1.716 0.109 0.664; H 2.368 -0.598 0.664; O -1.793 -0.349 -0.245; H -2.522 0.111 0.180", "notes_on_the_results": {"doubts": ["The quintet of Os(OH)2 lies too close to its triplet to be sure of its spin.", "The lowest state of Os(OH)2⁺ at the neutral's structure differs from the neutral's by more than one electron's orbital, so a spectrum's first strong band may be another's."]}, "run_times": ["ωB97X-D3(BJ) relaxations of a neutral species, with its vibrations, and its single points in four functionals and with spin–orbit coupling, and its ions at that structure, its Hartree–Fock orbitals and its dipole in small fields, in PySCF (5 atoms): 968 s on 4 vCPUs (AMD EPYC).", "ωB97X-D3(BJ) single points of a neutral and its cation, with the neutral's Hartree–Fock orbitals and G0W0 levels, in PySCF (5 atoms): 36 s on 4 vCPUs (AMD EPYC)."]}